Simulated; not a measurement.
{"series": "Exchange of hydroxide, oxide or water for C₂H₄O₂, to give Ge(IV) with n × acetate, at a net charge of 0", "what_changes": "the number of ligands, n", "about": "These values are gathered from the members' own records, and the series may have further members that aren't given here. A pair of members is compared in the methods that have both. The methods disagree on it if two put it in opposite orders, each by more than any stated margin, and it's otherwise too close to tell if one is within that margin. Signs are counted likewise. A percentage is null where the mean size is within the margin. Agreement between methods doesn't show that they're right.", "quantities": [{"quantity": "log₁₀ K of exchange, with 12 outer waters", "methods_and_checks": ["Single points in def2-TZVPD and SMD water, with any CCSD(T) in a local approximation (DLPNO) and near its basis limit, on B3LYP-D4's structures and vibrations of the lowest forms that a learned potential proposed, at 25 °C. Any CCSD(T) has ωB97M-V's outer waters. All methods share their arrangements, which scatter by about 6 kJ/mol a solute, so small differences between members may be chance. We found too few measured constants of this sort to check it. As a rough guide, this is the check of our binding constants. Against 553 binding constants that were measured, or follow from measured constants, ωB97M-V's values with 12 outer waters were 2.5 powers of ten off on average (50% of their mean size), with a mean error of +1.8."], "members": [{"member": "n = 1", "note": "[Ge(OH)₄] + C₂H₄O₂ ⇌ [Ge(C₂H₃O₂)(OH)₃(H₂O)].", "ωB97M-V": -1.1, "PBE0-D3(BJ)": -2.4, "r²SCAN-D4": -0.6, "CCSD(T)": -2.7}, {"member": "n = 2", "note": "[Ge(C₂H₃O₂)(OH)₃(H₂O)] + C₂H₄O₂ ⇌ [Ge(C₂H₃O₂)(C₂H₄O₂)(OH)₃] + H₂O.", "ωB97M-V": -1.3, "PBE0-D3(BJ)": -2.8, "r²SCAN-D4": -3.0, "CCSD(T)": -1.8}], "agreement": {"margin": 0.5, "all methods": {"on_each_member's_sign": {"agree": 2, "disagree": 0}, "on_each_pair's_order": {"agree": 0, "disagree": 1}}, "PBE0-D3(BJ) against ωB97M-V": {"on_each_member's_sign": {"agree": 2, "disagree": 0}, "on_each_pair's_order": {"agree": 0, "disagree": 0, "too_close_to_tell": 1}, "mean_difference": -1.4, "mean_absolute_difference_as_percent_of_the_mean_size": 116.7, "mean_absolute_difference_in_changes_between_members_as_percent_of_their_mean_size": null}, "r²SCAN-D4 against ωB97M-V": {"on_each_member's_sign": {"agree": 2, "disagree": 0}, "on_each_pair's_order": {"agree": 0, "disagree": 0, "too_close_to_tell": 1}, "mean_difference": -0.6, "mean_absolute_difference_as_percent_of_the_mean_size": 91.7, "mean_absolute_difference_in_changes_between_members_as_percent_of_their_mean_size": null}, "CCSD(T) against ωB97M-V": {"on_each_member's_sign": {"agree": 2, "disagree": 0}, "on_each_pair's_order": {"agree": 0, "disagree": 0, "too_close_to_tell": 1}, "mean_difference": -1.05, "mean_absolute_difference_as_percent_of_the_mean_size": 87.5, "mean_absolute_difference_in_changes_between_members_as_percent_of_their_mean_size": null}}}, {"quantity": "log₁₀ K of exchange, with no outer waters", "methods_and_checks": ["Single points in def2-TZVPD and SMD water, with any CCSD(T) in a local approximation (DLPNO) and near its basis limit, on B3LYP-D4's structures and vibrations of the lowest forms that a learned potential proposed, at 25 °C. Each species' form was chosen by ωB97M-V, allowing for outer waters, and so needn't be its lowest without them, or in another method. We found too few measured constants of this sort to check it. As a rough guide, this is the check of our binding constants. Against 553 binding constants that were measured, or follow from measured constants, ωB97M-V's values with no outer waters were 9.3 powers of ten off on average (185% of their mean size), with a mean error of +9.3."], "members": [{"member": "n = 1", "note": "[Ge(OH)₄] + C₂H₄O₂ ⇌ [Ge(C₂H₃O₂)(OH)₃(H₂O)].", "ωB97M-V": -5.5, "PBE0-D3(BJ)": -5.9, "r²SCAN-D4": -4.6, "LC-ωPBE-D3(BJ)": -6.5, "CCSD(T)": -7.1}, {"member": "n = 2", "note": "[Ge(C₂H₃O₂)(OH)₃(H₂O)] + C₂H₄O₂ ⇌ [Ge(C₂H₃O₂)(C₂H₄O₂)(OH)₃] + H₂O.", "ωB97M-V": -0.1, "PBE0-D3(BJ)": 0.5, "r²SCAN-D4": 0.4, "LC-ωPBE-D3(BJ)": 0.1, "CCSD(T)": -0.6}], "agreement": {"margin": 0.5, "all methods": {"on_each_member's_sign": {"agree": 1, "disagree": 0, "too_close_to_tell": 1}, "on_each_pair's_order": {"agree": 1, "disagree": 0}}, "PBE0-D3(BJ) against ωB97M-V": {"on_each_member's_sign": {"agree": 1, "disagree": 0, "too_close_to_tell": 1}, "on_each_pair's_order": {"agree": 1, "disagree": 0}, "mean_difference": 0.1, "mean_absolute_difference_as_percent_of_the_mean_size": 17.9, "mean_absolute_difference_in_changes_between_members_as_percent_of_their_mean_size": 18.5}, "r²SCAN-D4 against ωB97M-V": {"on_each_member's_sign": {"agree": 1, "disagree": 0, "too_close_to_tell": 1}, "on_each_pair's_order": {"agree": 1, "disagree": 0}, "mean_difference": 0.7, "mean_absolute_difference_as_percent_of_the_mean_size": 25.0, "mean_absolute_difference_in_changes_between_members_as_percent_of_their_mean_size": 7.4}, "LC-ωPBE-D3(BJ) against ωB97M-V": {"on_each_member's_sign": {"agree": 1, "disagree": 0, "too_close_to_tell": 1}, "on_each_pair's_order": {"agree": 1, "disagree": 0}, "mean_difference": -0.4, "mean_absolute_difference_as_percent_of_the_mean_size": 21.4, "mean_absolute_difference_in_changes_between_members_as_percent_of_their_mean_size": 22.2}, "CCSD(T) against ωB97M-V": {"on_each_member's_sign": {"agree": 1, "disagree": 0, "too_close_to_tell": 1}, "on_each_pair's_order": {"agree": 1, "disagree": 0}, "mean_difference": -1.05, "mean_absolute_difference_as_percent_of_the_mean_size": 37.5, "mean_absolute_difference_in_changes_between_members_as_percent_of_their_mean_size": 20.4}}}, {"quantity": "the product's shortest bond from the centre to that ligand, in Å", "methods_and_checks": ["B3LYP-D4 in C-PCM water, with no outer waters. Each species' form was chosen by ωB97M-V, allowing for outer waters, and so needn't be its lowest without them, or in another method."], "members": [{"member": "n = 1", "note": "In [Ge(C₂H₃O₂)(OH)₃(H₂O)].", "B3LYP-D4": 1.924}, {"member": "n = 2", "note": "In [Ge(C₂H₃O₂)(C₂H₄O₂)(OH)₃].", "B3LYP-D4": 1.89}]}]}